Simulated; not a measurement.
{"material": "amorphous BNbO₄ on Ge", "family": "amorphous insulators on silicon, germanium and other cubic channels", "design": {"channel": "Ge", "host": "B", "guest": "Nb", "share": 0.5, "nitrogen": 0}, "what": "one periodic stack of amorphous BNbO₄ and Ge(001), with two interfaces", "formula": "Nb23B23Ge88O108", "method": "A stack is periodic, with two abrupt interfaces on Ge(001), and has no native oxide, interlayer, hydrogen or fixed charge. The insulator has just enough extra anions to take the electrons of the faces' cut bonds. The insulator was melted and quenched between the faces by the learned potential PET-MAD, with every mass set to 25 u, under restraints that keep the channel whole, its back bonds free of anions, the anions apart and the film unpolarised. Then r²SCAN relaxed it for up to about eight steps at one k-point, with the channel's inner planes held, and lined up the two sides by the potentials at their atoms. The insulator's edges are medians over 6 cells of the glass alone, which PET-MAD quenched and r²SCAN relaxed. They are from PBE0 with 1/ε∞ of exact exchange, in one snapshot of PET-MAD's zero-point and 300 K vibrations. The channel's edges are HSE06's at r²SCAN's lattice, with the valence edge raised as spin–orbit coupling raises r²SCAN's. The code is our DFT code, but for the channel's lattice and spin–orbit shift and the glass's ε∞, which are VASP's.", "check_against_measurements": {"summary": "This method failed its check, against internal photoemission from one group on 12 channels and photoemission from seven groups on silicon. Between channels, a change in the insulator's conduction edge over the channel's valence edge was 0.68 eV off (root mean square), where 0.5 was allowed and predicting no change gives 0.70. A change of insulator was 0.69 eV off for electrons, against 0.64, and 0.87 for holes, against 0.92. Without silica, both were about twice as far off as predicting no change. Against internal photoemission, the conduction edges of insulators other than silica lay 0.5 eV too low on silicon, on average, and 0.5 eV too high on germanium. Barriers for holes were 0.7 eV too high on average, and Al₂O₃'s and HfO₂'s on silicon 0.9 to 2.3 eV too high. Nine of the alloy channels weren't compared, SiGe among them. The channel's gap, which the barrier for electrons subtracts, is unchecked, as are the density, the permittivity and the bonds.", "properties": {}}, "caveats": ["The potential feels no long-range field, and it sets where the ions near the interface end up, and so the interface's dipole. Melting eight pairs again in r²SCAN moved their mean barriers by up to 0.7 eV, and the standard errors leave that out.", "A stack has a gap if r²SCAN gives it over 0.3 eV at its one k-point. The others are averaged in, and the mean is unsound if they are the majority.", "By our own rule, a cell is partly crystallised if its cations' strongest Bragg peak is over half a perfect crystal's. Glassy ones have 0.15 to 0.4 of it, and some lie between.", "The hybrid's gaps of these glasses can miss those of real films by about 2 eV either way. Silica's is 9.9 eV against a measured 8.9 (Afanas'ev and Stesmans, 2000)."], "this_stack": {"electron_barrier_ev": 2.023, "hole_barrier_ev": 3.375, "r2scan_gap_at_one_k_point_ev": 0.612}, "mean_of_all_stacks": {"electron_barrier_ev": 1.481, "hole_barrier_ev": 3.916, "percent_with_a_gap": 90.0}, "partly_crystallised": false, "strongest_bragg_peak_of_the_cations": 0.315, "mean_atom_of_the_channel_faces": {"bonds_to_insulator_anions": 2.0, "bonds_to_insulator_cations": 0.0, "bonds_along_the_face": 0.125, "share_with_under_four_bonds": 0.0}, "largest_force_left_ev_angstrom": 0.1, "quench_ps": 14.1, "structure_from_learned_potential": {"lattice_angstrom": [[11.361, 0.0, 0.0], [0.0, 11.361, 0.0], [0.0, 0.0, 34.976]], "sites_fractional": [["Ge", 0.9922, 0.9983, 0.4024], ["Ge", 0.2948, 0.2975, 0.4058], ["Ge", 0.0106, 0.4882, 0.4308], ["Ge", 0.3, 0.7952, 0.4072], ["Ge", 0.5054, 0.0052, 0.3955], ["Ge", 0.7091, 0.2107, 0.3986], ["Ge", 0.476, 0.451, 0.4034], ["Ge", 0.7921, 0.7828, 0.4083], ["Ge", 0.125, 0.3943, 0.3707], ["Ge", 0.3716, 0.1373, 0.363], ["Ge", 0.1368, 0.8789, 0.3666], ["Ge", 0.3871, 0.627, 0.3695], ["Ge", 0.619, 0.3662, 0.3592], ["Ge", 0.8728, 0.1244, 0.3621], ["Ge", 0.6399, 0.8716, 0.3641], ["Ge", 0.8954, 0.617, 0.3722], ["Ge", 0.0054, 0.2584, 0.3274], ["Ge", 0.2503, 0.0048, 0.3247], ["Ge", 0.0045, 0.7496, 0.3273], ["Ge", 0.2525, 0.5086, 0.3269], ["Ge", 0.4963, 0.247, 0.3205], ["Ge", 0.7521, 0.9999, 0.3226], ["Ge", 0.507, 0.7489, 0.3259], ["Ge", 0.7559, 0.5054, 0.3274], ["Ge", 0.125, 0.125, 0.2842], ["Ge", 0.375, 0.375, 0.2842], ["Ge", 0.125, 0.625, 0.2842], ["Ge", 0.375, 0.875, 0.2842], ["Ge", 0.625, 0.125, 0.2842], ["Ge", 0.875, 0.375, 0.2842], ["Ge", 0.625, 0.625, 0.2842], ["Ge", 0.875, 0.875, 0.2842], ["Ge", 0.0, 0.0, 0.2436], ["Ge", 0.25, 0.25, 0.2436], ["Ge", 0.0, 0.5, 0.2436], ["Ge", 0.25, 0.75, 0.2436], ["Ge", 0.5, 0.0, 0.2436], ["Ge", 0.75, 0.25, 0.2436], ["Ge", 0.5, 0.5, 0.2436], ["Ge", 0.75, 0.75, 0.2436], ["Ge", 0.125, 0.375, 0.203], ["Ge", 0.375, 0.125, 0.203], ["Ge", 0.125, 0.875, 0.203], ["Ge", 0.375, 0.625, 0.203], ["Ge", 0.625, 0.375, 0.203], ["Ge", 0.875, 0.125, 0.203], ["Ge", 0.625, 0.875, 0.203], ["Ge", 0.875, 0.625, 0.203], ["Ge", 0.0, 0.25, 0.1624], ["Ge", 0.25, 0.0, 0.1624], ["Ge", 0.0, 0.75, 0.1624], ["Ge", 0.25, 0.5, 0.1624], ["Ge", 0.5, 0.25, 0.1624], ["Ge", 0.75, 0.0, 0.1624], ["Ge", 0.5, 0.75, 0.1624], ["Ge", 0.75, 0.5, 0.1624], ["Ge", 0.125, 0.125, 0.1218], ["Ge", 0.375, 0.375, 0.1218], ["Ge", 0.125, 0.625, 0.1218], ["Ge", 0.375, 0.875, 0.1218], ["Ge", 0.625, 0.125, 0.1218], ["Ge", 0.875, 0.375, 0.1218], ["Ge", 0.625, 0.625, 0.1218], ["Ge", 0.875, 0.875, 0.1218], ["Ge", 0.9969, 0.0043, 0.0822], ["Ge", 0.2506, 0.25, 0.0801], ["Ge", 0.9989, 0.5001, 0.0812], ["Ge", 0.2512, 0.7476, 0.0805], ["Ge", 0.4989, 0.0017, 0.0819], ["Ge", 0.75, 0.2486, 0.0793], ["Ge", 0.5005, 0.4968, 0.0794], ["Ge", 0.7499, 0.7502, 0.0825], ["Ge", 0.118, 0.3707, 0.0411], ["Ge", 0.3792, 0.1263, 0.0399], ["Ge", 0.1274, 0.8852, 0.0445], ["Ge", 0.3751, 0.6209, 0.039], ["Ge", 0.6216, 0.3691, 0.0376], ["Ge", 0.8701, 0.1162, 0.0393], ["Ge", 0.6236, 0.8731, 0.0442], ["Ge", 0.8751, 0.6296, 0.0426], ["Ge", 0.0006, 0.2374, 0.9998], ["Ge", 0.2664, 0.9839, 0.0028], ["Ge", 0.9872, 0.7787, 0.0055], ["Ge", 0.2389, 0.4982, 0.0016], ["Ge", 0.5309, 0.2102, 0.9969], ["Ge", 0.7424, 0.9859, 0.9999], ["Ge", 0.4854, 0.7711, 0.0026], ["Ge", 0.7367, 0.518, 0.0031], ["O", 0.7008, 0.3279, 0.5049], ["Nb", 0.7866, 0.3185, 0.5524], ["Nb", 0.3869, 0.772, 0.6266], ["O", 0.2334, 0.0055, 0.9536], ["O", 0.6437, 0.7693, 0.8313], ["O", 0.5257, 0.7995, 0.594], ["O", 0.5803, 0.4796, 0.4422], ["O", 0.4232, 0.7915, 0.6858], ["Nb", 0.5951, 0.2451, 0.6093], ["O", 0.1427, 0.9223, 0.5463], ["O", 0.9215, 0.3973, 0.541], ["O", 0.4887, 0.213, 0.9478], ["O", 0.3472, 0.1026, 0.7216], ["O", 0.8636, 0.5175, 0.446], ["O", 0.8654, 0.8679, 0.9866], ["O", 0.6416, 0.478, 0.9133], ["O", 0.5375, 0.1918, 0.7225], ["O", 0.6907, 0.5812, 0.7729], ["O", 0.5653, 0.3795, 0.6611], ["O", 0.1211, 0.465, 0.9052], ["O", 0.4857, 0.1277, 0.6255], ["O", 0.972, 0.2004, 0.511], ["Nb", 0.5806, 0.6207, 0.9254], ["O", 0.041, 0.351, 0.4499], ["O", 0.6962, 0.9306, 0.9513], ["O", 0.1716, 0.2835, 0.8746], ["O", 0.909, 0.7464, 0.5211], ["O", 0.4993, 0.0245, 0.6834], ["O", 0.5261, 0.8036, 0.9524], ["B", 0.385, 0.4186, 0.7809], ["B", 0.0437, 0.5174, 0.5939], ["B", 0.7335, 0.8506, 0.8245], ["O", 0.3579, 0.8599, 0.0015], ["O", 0.1416, 0.5851, 0.974], ["O", 0.9489, 0.5985, 0.7974], ["O", 0.731, 0.7554, 0.4536], ["Nb", 0.5751, 0.5174, 0.6149], ["B", 0.092, 0.2782, 0.7817], ["Nb", 0.1445, 0.7557, 0.5576], ["O", 0.9372, 0.1502, 0.6499], ["O", 0.2537, 0.7822, 0.8322], ["B", 0.8917, 0.3271, 0.799], ["O", 0.6275, 0.1623, 0.8099], ["O", 0.1752, 0.8471, 0.7095], ["O", 0.4478, 0.4412, 0.7484], ["O", 0.3891, 0.9431, 0.6315], ["O", 0.8952, 0.8926, 0.4227], ["O", 0.5915, 0.6156, 0.5716], ["O", 0.9746, 0.7065, 0.6751], ["O", 0.0485, 0.9773, 0.6593], ["O", 0.3965, 0.0856, 0.8161], ["O", 0.887, 0.2186, 0.5879], ["B", 0.356, 0.456, 0.9347], ["Nb", 0.0986, 0.2043, 0.476], ["O", 0.4088, 0.9034, 0.4202], ["O", 0.7083, 0.5638, 0.6424], ["Nb", 0.2393, 0.2222, 0.707], ["O", 0.9381, 0.6523, 0.9051], ["O", 0.4249, 0.5531, 0.9366], ["O", 0.6055, 0.1077, 0.4195], ["O", 0.7129, 0.4, 0.59], ["O", 0.8541, 0.2128, 0.7921], ["O", 0.9521, 0.088, 0.8492], ["O", 0.0819, 0.4006, 0.5943], ["O", 0.1071, 0.598, 0.5739], ["O", 0.1586, 0.2869, 0.7486], ["O", 0.6581, 0.1232, 0.994], ["Nb", 0.0579, 0.2809, 0.5566], ["B", 0.8545, 0.1919, 0.6254], ["O", 0.507, 0.0043, 0.9329], ["Nb", 0.0874, 0.6207, 0.9223], ["O", 0.8869, 0.9013, 0.8962], ["O", 0.105, 0.6047, 0.4444], ["O", 0.0013, 0.3575, 0.7863], ["O", 0.1493, 0.6959, 0.506], ["O", 0.176, 0.0801, 0.5044], ["O", 0.7639, 0.3059, 0.4336], ["O", 0.7178, 0.7182, 0.9165], ["O", 0.3113, 0.4061, 0.9679], ["O", 0.0526, 0.8028, 0.6042], ["O", 0.0433, 0.0944, 0.4371], ["Nb", 0.793, 0.121, 0.8329], ["B", 0.1421, 0.0832, 0.9487], ["B", 0.464, 0.1037, 0.7097], ["O", 0.6317, 0.6116, 0.9809], ["O", 0.137, 0.6172, 0.7725], ["B", 0.5768, 0.9153, 0.9449], ["O", 0.7272, 0.9648, 0.8335], ["O", 0.8216, 0.4032, 0.8188], ["O", 0.4919, 0.1481, 0.8843], ["B", 0.1466, 0.0409, 0.5403], ["Nb", 0.8714, 0.5637, 0.6631], ["O", 0.1619, 0.3154, 0.5194], ["O", 0.9432, 0.2872, 0.956], ["Nb", 0.7315, 0.4032, 0.8698], ["O", 0.1181, 0.1952, 0.8075], ["Nb", 0.1085, 0.1306, 0.8597], ["O", 0.3195, 0.6412, 0.7436], ["O", 0.2918, 0.4903, 0.7905], ["O", 0.3207, 0.4059, 0.9007], ["O", 0.1077, 0.1363, 0.9827], ["Nb", 0.5376, 0.355, 0.7116], ["O", 0.407, 0.3226, 0.8029], ["O", 0.5828, 0.3568, 0.853], ["O", 0.2558, 0.2353, 0.4487], ["O", 0.7581, 0.2208, 0.8709], ["O", 0.654, 0.1898, 0.5653], ["O", 0.6767, 0.4275, 0.7284], ["B", 0.2512, 0.5825, 0.7691], ["B", 0.4574, 0.0288, 0.6457], ["O", 0.2059, 0.0048, 0.8482], ["O", 0.4536, 0.6141, 0.6341], ["Nb", 0.8572, 0.7978, 0.93], ["B", 0.0658, 0.6158, 0.8034], ["B", 0.5907, 0.7375, 0.569], ["O", 0.657, 0.7889, 0.5409], ["O", 0.733, 0.5566, 0.5065], ["B", 0.7208, 0.5401, 0.7361], ["O", 0.8415, 0.4667, 0.9694], ["O", 0.1187, 0.1241, 0.5682], ["B", 0.4991, 0.122, 0.9221], ["B", 0.2034, 0.3819, 0.8935], ["O", 0.2948, 0.7576, 0.5786], ["O", 0.5156, 0.6907, 0.8784], ["O", 0.8278, 0.7966, 0.8083], ["O", 0.0943, 0.1005, 0.914], ["O", 0.4987, 0.3768, 0.5944], ["Nb", 0.4982, 0.2161, 0.8338], ["Nb", 0.7664, 0.7175, 0.5061], ["O", 0.7857, 0.6046, 0.7133], ["O", 0.2524, 0.7513, 0.4524], ["Nb", 0.341, 0.9317, 0.8213], ["O", 0.9463, 0.553, 0.6134], ["O", 0.2314, 0.7361, 0.6484], ["O", 0.1361, 0.1649, 0.6698], ["B", 0.8776, 0.381, 0.9444], ["O", 0.923, 0.4322, 0.6802], ["B", 0.5416, 0.7763, 0.8537], ["Nb", 0.7942, 0.6288, 0.8106], ["B", 0.1887, 0.712, 0.8541], ["O", 0.1969, 0.7093, 0.8938], ["O", 0.8554, 0.3924, 0.9065], ["Nb", 0.7242, 0.4372, 0.4659], ["Nb", 0.0829, 0.8109, 0.6559], ["B", 0.1655, 0.6817, 0.4682], ["O", 0.3484, 0.3227, 0.691], ["O", 0.7452, 0.5706, 0.8564], ["O", 0.4722, 0.8734, 0.848], ["O", 0.1041, 0.636, 0.8399], ["O", 0.7407, 0.2075, 0.6373], ["O", 0.3578, 0.8902, 0.7694], ["B", 0.0393, 0.0956, 0.6581], ["O", 0.0243, 0.7627, 0.9561], ["Nb", 0.3178, 0.7976, 0.7245]]}, "structure_after_r2scan": {"lattice_angstrom": [[11.361, 0.0, 0.0], [0.0, 11.361, 0.0], [0.0, 0.0, 34.976]], "sites_fractional": [["Ge", 0.9935, 0.9982, 0.4021], ["Ge", 0.295, 0.2963, 0.4082], ["Ge", 0.019, 0.4714, 0.4306], ["Ge", 0.2966, 0.7937, 0.4087], ["Ge", 0.5014, 0.0032, 0.3971], ["Ge", 0.7048, 0.2078, 0.4004], ["Ge", 0.4727, 0.4537, 0.4038], ["Ge", 0.7903, 0.7888, 0.4111], ["Ge", 0.1217, 0.3889, 0.3701], ["Ge", 0.3677, 0.1359, 0.3637], ["Ge", 0.137, 0.8785, 0.3675], ["Ge", 0.3834, 0.6284, 0.3708], ["Ge", 0.6141, 0.3634, 0.3609], ["Ge", 0.8699, 0.1241, 0.3638], ["Ge", 0.6373, 0.8711, 0.3641], ["Ge", 0.8764, 0.6295, 0.3686], ["Ge", 0.0023, 0.2555, 0.3271], ["Ge", 0.2494, 0.0028, 0.3244], ["Ge", 0.0059, 0.7506, 0.327], ["Ge", 0.251, 0.5071, 0.3275], ["Ge", 0.4941, 0.2442, 0.3209], ["Ge", 0.7524, 0.9994, 0.323], ["Ge", 0.5044, 0.746, 0.3261], ["Ge", 0.7503, 0.5, 0.3271], ["Ge", 0.125, 0.125, 0.2842], ["Ge", 0.375, 0.375, 0.2842], ["Ge", 0.125, 0.625, 0.2842], ["Ge", 0.375, 0.875, 0.2842], ["Ge", 0.625, 0.125, 0.2842], ["Ge", 0.875, 0.375, 0.2842], ["Ge", 0.625, 0.625, 0.2842], ["Ge", 0.875, 0.875, 0.2842], ["Ge", 0.0, 0.0, 0.2436], ["Ge", 0.25, 0.25, 0.2436], ["Ge", 0.0, 0.5, 0.2436], ["Ge", 0.25, 0.75, 0.2436], ["Ge", 0.5, 0.0, 0.2436], ["Ge", 0.75, 0.25, 0.2436], ["Ge", 0.5, 0.5, 0.2436], ["Ge", 0.75, 0.75, 0.2436], ["Ge", 0.125, 0.375, 0.203], ["Ge", 0.375, 0.125, 0.203], ["Ge", 0.125, 0.875, 0.203], ["Ge", 0.375, 0.625, 0.203], ["Ge", 0.625, 0.375, 0.203], ["Ge", 0.875, 0.125, 0.203], ["Ge", 0.625, 0.875, 0.203], ["Ge", 0.875, 0.625, 0.203], ["Ge", 0.0, 0.25, 0.1624], ["Ge", 0.25, 0.0, 0.1624], ["Ge", 0.0, 0.75, 0.1624], ["Ge", 0.25, 0.5, 0.1624], ["Ge", 0.5, 0.25, 0.1624], ["Ge", 0.75, 0.0, 0.1624], ["Ge", 0.5, 0.75, 0.1624], ["Ge", 0.75, 0.5, 0.1624], ["Ge", 0.125, 0.125, 0.1218], ["Ge", 0.375, 0.375, 0.1218], ["Ge", 0.125, 0.625, 0.1218], ["Ge", 0.375, 0.875, 0.1218], ["Ge", 0.625, 0.125, 0.1218], ["Ge", 0.875, 0.375, 0.1218], ["Ge", 0.625, 0.625, 0.1218], ["Ge", 0.875, 0.875, 0.1218], ["Ge", 0.9968, 0.0048, 0.0823], ["Ge", 0.2504, 0.2496, 0.0803], ["Ge", 0.999, 0.4992, 0.0813], ["Ge", 0.2525, 0.7466, 0.0808], ["Ge", 0.4984, 0.0017, 0.0823], ["Ge", 0.7491, 0.2496, 0.0794], ["Ge", 0.4997, 0.4963, 0.08], ["Ge", 0.7521, 0.7479, 0.0823], ["Ge", 0.1177, 0.3698, 0.0407], ["Ge", 0.3784, 0.1254, 0.0398], ["Ge", 0.1276, 0.8835, 0.0448], ["Ge", 0.3755, 0.6192, 0.0388], ["Ge", 0.6192, 0.3705, 0.0376], ["Ge", 0.8704, 0.1185, 0.039], ["Ge", 0.6242, 0.8729, 0.0448], ["Ge", 0.8768, 0.627, 0.041], ["Ge", 0.0039, 0.2348, 0.9994], ["Ge", 0.2683, 0.9806, 0.0038], ["Ge", 0.9876, 0.7799, 0.0062], ["Ge", 0.2375, 0.4984, 0.0022], ["Ge", 0.5297, 0.2101, 0.9974], ["Ge", 0.7407, 0.9875, 0.0012], ["Ge", 0.4857, 0.7712, 0.0035], ["Ge", 0.7359, 0.5153, 0.003], ["O", 0.6706, 0.3453, 0.5043], ["Nb", 0.7513, 0.3034, 0.5509], ["Nb", 0.3416, 0.7499, 0.62], ["O", 0.2395, 0.0042, 0.9544], ["O", 0.6236, 0.7621, 0.8283], ["O", 0.4839, 0.7779, 0.5874], ["O", 0.5888, 0.486, 0.4396], ["O", 0.3841, 0.7815, 0.6818], ["Nb", 0.5519, 0.2223, 0.6023], ["O", 0.1043, 0.8996, 0.5451], ["O", 0.8923, 0.3708, 0.5391], ["O", 0.4848, 0.2131, 0.9484], ["O", 0.3034, 0.0591, 0.7099], ["O", 0.8677, 0.5066, 0.4381], ["O", 0.8618, 0.8671, 0.989], ["O", 0.6369, 0.4811, 0.9103], ["O", 0.4885, 0.1577, 0.7186], ["O", 0.6637, 0.5428, 0.7741], ["O", 0.5261, 0.347, 0.6567], ["O", 0.1169, 0.4686, 0.9054], ["O", 0.4377, 0.1025, 0.611], ["O", 0.964, 0.1831, 0.5082], ["Nb", 0.5792, 0.6244, 0.9237], ["O", 0.0465, 0.3471, 0.4567], ["O", 0.6974, 0.9283, 0.9521], ["O", 0.1747, 0.2893, 0.874], ["O", 0.9078, 0.7504, 0.5294], ["O", 0.4656, 0.0137, 0.67], ["O", 0.5259, 0.8036, 0.9532], ["B", 0.3714, 0.4018, 0.7765], ["B", 0.9966, 0.4933, 0.5912], ["B", 0.7216, 0.8323, 0.8225], ["O", 0.355, 0.8534, 0.0019], ["O", 0.138, 0.5873, 0.9756], ["O", 0.9375, 0.5809, 0.7896], ["O", 0.7361, 0.7628, 0.4576], ["Nb", 0.5399, 0.4976, 0.6122], ["B", 0.073, 0.2602, 0.7777], ["Nb", 0.0885, 0.7327, 0.5536], ["O", 0.8827, 0.1, 0.6445], ["O", 0.2292, 0.784, 0.8299], ["B", 0.8774, 0.3092, 0.7969], ["O", 0.6192, 0.1405, 0.8127], ["O", 0.1449, 0.811, 0.7106], ["O", 0.3911, 0.4097, 0.7376], ["O", 0.3386, 0.9215, 0.6235], ["O", 0.8991, 0.8919, 0.4239], ["O", 0.5689, 0.5958, 0.5695], ["O", 0.9415, 0.6685, 0.6753], ["O", 0.0057, 0.942, 0.6623], ["O", 0.381, 0.0842, 0.8171], ["O", 0.8484, 0.1931, 0.5846], ["B", 0.3542, 0.4623, 0.9353], ["Nb", 0.1035, 0.1922, 0.4784], ["O", 0.4056, 0.9018, 0.4219], ["O", 0.6669, 0.5396, 0.6427], ["Nb", 0.1972, 0.1852, 0.6988], ["O", 0.9197, 0.6366, 0.9147], ["O", 0.4258, 0.5571, 0.9392], ["O", 0.6026, 0.1033, 0.421], ["O", 0.6801, 0.3789, 0.59], ["O", 0.8407, 0.193, 0.794], ["O", 0.9467, 0.0914, 0.854], ["O", 0.0415, 0.3791, 0.5938], ["O", 0.0524, 0.5735, 0.5683], ["O", 0.1355, 0.2488, 0.7439], ["O", 0.6577, 0.1245, 0.9939], ["Nb", 0.0281, 0.2559, 0.5565], ["B", 0.8083, 0.1561, 0.6201], ["O", 0.5092, 0.0054, 0.9345], ["Nb", 0.0764, 0.6205, 0.9248], ["O", 0.8935, 0.895, 0.8988], ["O", 0.1081, 0.5993, 0.4378], ["O", 0.9803, 0.3382, 0.779], ["O", 0.1246, 0.6772, 0.5022], ["O", 0.1646, 0.0611, 0.5076], ["O", 0.7617, 0.2926, 0.4383], ["O", 0.7088, 0.7274, 0.9118], ["O", 0.3079, 0.4081, 0.9677], ["O", 0.0163, 0.7746, 0.6048], ["O", 0.0517, 0.0921, 0.4363], ["Nb", 0.7867, 0.1048, 0.8361], ["B", 0.1488, 0.0828, 0.9499], ["B", 0.4217, 0.0741, 0.6997], ["O", 0.6432, 0.614, 0.978], ["O", 0.1343, 0.5981, 0.7731], ["B", 0.5773, 0.9146, 0.9455], ["O", 0.7335, 0.9435, 0.8355], ["O", 0.8132, 0.3885, 0.8176], ["O", 0.4834, 0.1454, 0.8849], ["B", 0.1186, 0.0182, 0.5413], ["Nb", 0.8327, 0.5319, 0.6626], ["O", 0.151, 0.2907, 0.5255], ["O", 0.9547, 0.2791, 0.9537], ["Nb", 0.7252, 0.3937, 0.8695], ["O", 0.1049, 0.1966, 0.8083], ["Nb", 0.1045, 0.1362, 0.8609], ["O", 0.32, 0.6428, 0.7486], ["O", 0.2958, 0.4821, 0.7923], ["O", 0.3182, 0.4178, 0.9007], ["O", 0.1113, 0.13, 0.9845], ["Nb", 0.4959, 0.3203, 0.7068], ["O", 0.4203, 0.3137, 0.7971], ["O", 0.5789, 0.3487, 0.8526], ["O", 0.2587, 0.2328, 0.4511], ["O", 0.7463, 0.2098, 0.8723], ["O", 0.6187, 0.1788, 0.5576], ["O", 0.6283, 0.3933, 0.7281], ["B", 0.2517, 0.575, 0.7716], ["B", 0.4123, 0.0083, 0.6339], ["O", 0.1924, 0.005, 0.8482], ["O", 0.4167, 0.5951, 0.6288], ["Nb", 0.8477, 0.7981, 0.9324], ["B", 0.0501, 0.6091, 0.7998], ["B", 0.563, 0.7173, 0.5668], ["O", 0.6442, 0.77, 0.5425], ["O", 0.7554, 0.5599, 0.5039], ["B", 0.6819, 0.5015, 0.7366], ["O", 0.8367, 0.436, 0.9742], ["O", 0.0831, 0.0979, 0.5693], ["B", 0.4951, 0.1219, 0.9228], ["B", 0.202, 0.3883, 0.8934], ["O", 0.2438, 0.7289, 0.5764], ["O", 0.5038, 0.6888, 0.878], ["O", 0.8075, 0.7725, 0.8031], ["O", 0.1042, 0.1064, 0.9153], ["O", 0.4633, 0.3596, 0.5895], ["Nb", 0.4907, 0.2054, 0.8332], ["Nb", 0.7668, 0.7186, 0.5097], ["O", 0.748, 0.5641, 0.7134], ["O", 0.2433, 0.7514, 0.4537], ["Nb", 0.3223, 0.9286, 0.8198], ["O", 0.9001, 0.5279, 0.6114], ["O", 0.1955, 0.7099, 0.6468], ["O", 0.0808, 0.1363, 0.6643], ["B", 0.8752, 0.3657, 0.9451], ["O", 0.882, 0.3973, 0.6773], ["B", 0.5253, 0.7719, 0.8517], ["Nb", 0.783, 0.6041, 0.8052], ["B", 0.1578, 0.7183, 0.8516], ["O", 0.1669, 0.714, 0.8911], ["O", 0.8442, 0.3806, 0.908], ["Nb", 0.7267, 0.4361, 0.4638], ["Nb", 0.0467, 0.7774, 0.6562], ["B", 0.1562, 0.674, 0.4653], ["O", 0.3067, 0.2794, 0.6806], ["O", 0.7523, 0.5622, 0.854], ["O", 0.4531, 0.8669, 0.8459], ["O", 0.0699, 0.648, 0.8363], ["O", 0.6927, 0.1734, 0.6304], ["O", 0.3352, 0.8939, 0.7678], ["B", 0.9886, 0.0578, 0.6556], ["O", 0.0225, 0.7695, 0.9567], ["Nb", 0.295, 0.791, 0.724]]}, "definitions": "The barrier for holes is the channel's valence edge less the insulator's, and that for electrons is the insulator's conduction edge less the channel's. By our own rule, the glass's valence edge passes over one filled level for every 20 anions, which in oxides usually puts it 0.2 to 0.7 eV under the highest, and with nitrogen can put it further. Its conduction edge passes over up to as many empty levels that are spread over fewer than ten atoms.", "run_times": ["r²SCAN and HSE06 on the channel's crystal in our DFT code (8 atoms): 44 s on 16 vCPUs (Intel Xeon).", "melt, quench and vibrations of the glass with PET-MAD, 6 runs (108 atoms): 1,906 to 2,306 s each on 4 vCPUs (AMD EPYC).", "r²SCAN relaxation of the glass in our DFT code, 6 runs (108 atoms): 277 to 721 s each on 16 vCPUs (AMD EPYC, Intel Xeon).", "levels of the glass in our DFT code, once with HSE06 and twice with dielectric-dependent PBE0, 6 runs (108 atoms): 418 to 646 s each on 16 vCPUs (AMD EPYC, Intel Xeon).", "melt and quench of the insulator on the channel with PET-MAD, 10 runs (242 atoms): 735 to 2,216 s each on 16 vCPUs (AMD EPYC, Intel Xeon).", "r²SCAN relaxation of the stack in our DFT code, 10 runs (242 atoms): 326 to 765 s each on 16 vCPUs (Intel Xeon)."]}